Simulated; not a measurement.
{"formula": "Y7ScO12", "space_group": "C2/c", "property": "quasiparticle band gap", "method": {"name": "G₀W₀ from r²SCAN, without phonons or spin–orbit coupling, but for the values that name the coupling", "program": "dft", "known_error": "In our tests on 25 oxides such as SnO₂, CaO and LaAlO₃, G₀W₀ from r²SCAN missed 12 measured band gaps by 0.4 eV on average, either way, and lay 0.3 above 13 edges of absorption."}, "notes": ["For the gap with spin–orbit coupling, each band edge is moved as the coupling moves it in r²SCAN.", "Excitons absorb light below this gap: by some tens of meV in a covalent semiconductor, by up to several tenths of an eV in an oxide, and by 1 to 4 eV where molecular ions or separate groups, such as NO₂⁻ or VO₄³⁻, hold them.", "The DFT code gives the quasiparticle levels, and our own scripts extrapolate them in plane waves and k-points and interpolate them onto a denser mesh of k-points.", "Coordinates of k are in the reciprocal axes of the conventional cell."], "caution": "Some of these results are doubtful; see the notes after them.", "structure": {"cell": {"a": 14.833, "b": 10.518, "c": 10.51, "beta": 134.84}, "sites": [["Y", "4a", 0, 0, 0], ["Y", "4e", 0, 0.2203, 0.25], ["Y", "4e", 0, 0.7117, 0.25], ["Y", "8f", 0.216, 0.2514, 0.7176], ["Y", "8f", 0.2461, 0.4981, 0.5302], ["Sc", "4b", 0, 0.5, 0], ["O", "8f", 0.0903, 0.3738, 0.4571], ["O", "8f", 0.1003, 0.1314, 0.7436], ["O", "8f", 0.1262, 0.364, 0.0338], ["O", "8f", 0.1314, 0.1403, 0.2296], ["O", "8f", 0.1356, 0.41, 0.7628], ["O", "8f", 0.1408, 0.1008, 0.5104]], "relaxed_in": "r²SCAN", "starting_structure": "an ordered model of a disordered alloy, made by putting other elements into a structure from the Materials Project or the Crystallography Open Database and relaxing it with the learned potential PET-OMat"}, "values": {"band_gap_eV": 6.11, "gap_type": "direct, or nearly so", "valence_top_at": "Γ", "conduction_bottom_at": "Γ", "least_direct_gap_eV": 6.11, "numerical_error_eV": 0.1, "quasiparticle_weight_at_valence_top": 0.77, "quasiparticle_weight_at_conduction_bottom": 0.84, "gap_between_the_same_states_in_r²SCAN_eV": 4.54, "gap_between_the_same_states_with_bare_exchange_eV": 13.7, "band_gap_with_spin_orbit_eV": 6.1, "least_direct_gap_with_spin_orbit_eV": 6.1}, "ground_state": {"method": "r²SCAN", "program": "dft", "energy_above_hull_meV_per_atom": 14, "band_gap_eV": 4.53, "magnetic_order": "none"}, "notes_on_the_results": {"notes": ["Other k-points, in another valley or along a flat band, lie so near an edge in energy that whether the gap is direct is too close to tell. Taken at face value, the valence band is about as high at a point near k = (0.48, 0, −0.07) as at Γ.", "On 8 k-points, with the screening and the empty bands cut off at 100 eV, G₀W₀'s gap is an unconverged 5.54 eV. Extrapolating the mesh, from 4 and 8 points, changes that by +0.01 eV. Extrapolating the basis, by runs with harder PAW files and cutoffs of up to 260 eV on a coarser mesh, and by a remainder that is fitted to higher cutoffs in small cells, changes it by +0.56 eV. The numerical error is about ±0.10 eV, mostly from the basis.", "Spin–orbit coupling changes r²SCAN's gap by under 0.02 eV."]}, "run_times": {"this_property": ["G₀W₀@r²SCAN quasiparticle energies with their ground state, 3 runs (40 atoms): from 32 s (4 k-points, 1,480 bands, 100 eV screening cutoff) to 84 s (2×2×2 k-mesh, 1,480 bands, 100 eV screening cutoff) on 16 vCPUs, summing to 2.8 min.", "G₀W₀@r²SCAN quasiparticle energies with their ground state, 2 runs (40 atoms, 1 k-point): 39 s (1,480 bands, 100 eV screening cutoff) and 87 s (1,580 bands, 105 eV screening cutoff) on 4 vCPUs (Intel Xeon).", "G₀W₀@r²SCAN quasiparticle energies with their ground state (40 atoms, 1 k-point, 5,695 bands, 260 eV screening cutoff): 1.9 min on 60 vCPUs (AMD EPYC).", "r²SCAN single point with band energies, 2 runs (40 atoms, 24 k-points): 19 s (bands at 1 k-point) and 22 s (bands at 2 k-points) on 4 vCPUs (Intel Xeon).", "r²SCAN+SOC single point with band energies (40 atoms, 24 k-points, with a search for the band edges over many further k-points): 5 s on one H100 GPU.", "Together these used 2.8 vCPU-hours and 5 s of an H100."]}}